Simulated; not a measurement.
{"formula": "La4Ti5Te3O24", "space_group": "P1", "property": "orbital make-up of the electronic states", "method": {"name": "r²SCAN, with Löwdin's projections of the states", "program": "our DFT code", "known_error": "In our tests on 61 crystals, our DFT code and VASP agreed within 0.05 eV on a centre and 1 point on a share nine times in ten, but another choice of orbitals often changes a share by 10 to 60% of itself, and typically moves a centre by 0.1 eV, or by 0.3 for an early metal's d and 0.7 for a metal's p."}, "notes": ["Our DFT code projects the states on free atoms' orbitals, made orthogonal by Löwdin's method, and our own script averages over energy, so counts and shares are approximate.", "A shell's centre is the mean energy of the middle 80% of its filled states, over all its element's atoms, and its marks are the means around their 10% and 90% points. Its count includes its share of the bonds, so a formally empty shell has one too.", "What a shell has below the lowest energy that is counted, as in the 2s bands of N, O and F, is left out, so its count can be short.", "Energies are from the valence-band top, and states are counted down to −12 eV, or −17 for Te 5s. A shell may have gaps between its marks, so its centre is a mean and needn't be a level. Weight in a distant band can pull a mark far out, and the centre too.", "The shares of the highest filled and the lowest empty state are means over any states that are degenerate with them. Those within 0.3 eV can differ, since a flatter band nearby can outweigh that state.", "The rest of the states lies in shells that aren't named, such as most elements' outer s, or in no orbital, as between the atoms. Most metals' empty p shells aren't projected on, so their neighbours' counts and shares take in part of that weight.", "The d shell of La is wide enough to take in part of the neighbours' states, so its weight in the filled states can be too high.", "The f shell of La is empty in the free atom, so its count is mixed in from other states, and its weight in the filled states depends much on the projection.", "These states are calculated without spin–orbit coupling, which would split Te 5p.", "The remaining notes are on the crystal's structure and ground state.", "The gap in r²SCAN is typically 20 to 30% too narrow, by our tests."], "caution": "The crystal's structure or ground state is in some doubt; see the notes after the results.", "structure": {"cell": {"a": 7.175, "b": 7.343, "c": 10.601, "alpha": 112.32, "beta": 109.23, "gamma": 91.22}, "sites": [["La", "1a", 0, 0, 0], ["La", "1a", 0.0374, 0.407, 0.4521], ["La", "1a", 0.51, 0.9926, 0.5022], ["La", "1a", 0.5639, 0.408, -0.0386], ["Ti", "1a", 0.1071, 0.5837, 0.1425], ["Ti", "1a", 0.1108, 0.0046, 0.6493], ["Ti", "1a", 0.6049, 0.5199, 0.6227], ["Ti", "1a", 0.6226, 0.0162, 0.167], ["Ti", "1a", 0.9437, 0.8636, 0.3349], ["Te", "1a", 0.442, 0.8446, 0.8251], ["Te", "1a", 0.4239, 0.3779, 0.2903], ["Te", "1a", 0.9618, 0.3713, 0.8039], ["O", "1a", 0.1002, 0.1117, 0.513], ["O", "1a", 0.0748, 0.6809, 1.0062], ["O", "1a", 0.1821, 0.9026, 0.8198], ["O", "1a", 0.1432, 0.3864, 0.249], ["O", "1a", 0.1986, 0.8205, 0.3091], ["O", "1a", 0.2228, 0.2815, 0.8207], ["O", "1a", 0.3528, 0.0995, 0.1526], ["O", "1a", 0.3341, 0.5889, 0.6706], ["O", "1a", 0.3988, -0.0229, 0.6925], ["O", "1a", 0.3797, 0.491, 0.1491], ["O", "1a", 0.4248, 0.2873, 0.4424], ["O", "1a", 0.5052, 0.7616, -0.0136], ["O", "1a", 0.515, 0.629, 0.4567], ["O", "1a", 0.6034, 0.0896, -0.0147], ["O", "1a", 0.6682, 0.9267, 0.3142], ["O", "1a", 0.6289, 0.3608, 0.7312], ["O", "1a", 0.6817, 0.3155, 0.2858], ["O", "1a", 0.6895, 0.7814, 0.7922], ["O", "1a", 0.8679, 0.0792, 0.6767], ["O", "1a", 0.8557, 0.615, 0.1734], ["O", "1a", 0.8987, 0.0298, 0.2109], ["O", "1a", 0.8325, 0.4828, 0.5964], ["O", "1a", 0.9382, 0.3178, 0.9635], ["O", "1a", 0.9902, 0.7647, 0.4844]], "relaxed_in": "r²SCAN", "starting_structure": "a calculated one from the Materials Project"}, "values": {"filled_shells": {"La 5d": {"electrons_per_atom": 1.0, "centre_eV": -3.76, "lower_mark_eV": -6.0, "upper_mark_eV": -2.0}, "La 4f": {"electrons_per_atom": 0.2, "centre_eV": -2.77, "lower_mark_eV": -4.9, "upper_mark_eV": -1.6}, "Ti 3d": {"electrons_per_atom": 2.0, "centre_eV": -3.84, "lower_mark_eV": -5.4, "upper_mark_eV": -2.3}, "Te 5s": {"electrons_per_atom": 1.0, "centre_eV": -9.37, "lower_mark_eV": -10.6, "upper_mark_eV": -1.3}, "Te 5p": {"electrons_per_atom": 1.4, "centre_eV": -5.89, "lower_mark_eV": -6.5, "upper_mark_eV": -3.3}, "O 2p": {"electrons_per_atom": 4.9, "centre_eV": -3.17, "lower_mark_eV": -5.6, "upper_mark_eV": -1.7}}, "shares_within_0.3_eV_of_the_valence_band_top_percent": {"O 2p": 61, "Te 5s": 18, "Ti 3d": 9, "Te 5p": 7, "La 5d": 2, "La 4f": 1, "the rest": 3}, "shares_within_0.3_eV_of_the_conduction_band_bottom_percent": {"Ti 3d": 71, "O 2p": 15, "Te 5s": 6, "La 5d": 2, "La 4f": 2, "Te 5p": 1, "the rest": 3}, "shares_of_the_highest_filled_state_percent": {"O 2p": 62, "Te 5s": 18, "Ti 3d": 9, "Te 5p": 6, "La 5d": 1, "La 4f": 1, "the rest": 3}, "shares_of_the_lowest_empty_state_percent": {"Ti 3d": 59, "O 2p": 18, "Te 5s": 11, "La 5d": 3, "La 4f": 1, "Te 5p": 1, "the rest": 6}}, "ground_state": {"method": "r²SCAN", "program": "our DFT code", "energy_above_hull_meV_per_atom": 7, "magnetic_order": "none"}, "notes_on_the_results": {"notes": ["The remaining notes are on the crystal's structure and ground state.", "The crystal's relaxation moved far from the starting structure."]}, "run_times": {"this_property": ["Our DFT code, r²SCAN single point with density of states (36 atoms, 48 k-points, 432-point k-mesh for the density of states): 5.8 min on 16 vCPUs (AMD EPYC)."]}}